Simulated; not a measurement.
{"subject": "a clean grain boundary", "material": "Au (fcc)", "boundary": "Σ15 (5-12)[11-2] symmetric tilt boundary", "method": "Plane-wave PAW DFT in our DFT code, at 0 K, without vibrations or spin–orbit coupling. The cell is a periodic bicrystal of 68 atoms, with two equivalent boundaries about 13 Å apart. r²SCAN relaxed its atoms (to 0.01 eV/Å, from a shaken start in place of the program's test for saddles) and its third vector, with the other two held at r²SCAN's bulk lattice. The boundary's energy is the bicrystal's excess over the perfect crystal, on the same k-points in the plane. The work of separation is the energy to part one boundary into two faces in the same repeat, so it has no plastic work and no larger reconstruction. The faces are as the cut leaves them, and may keep part of the boundary. r²SCAN relaxed the faces on a coarser mesh, and their energy is on the bicrystal's. The values in PBEsol and RPBE are single points on r²SCAN's structures, scaled evenly to each method's own bulk volume. The bicrystal's mesh has 80 k-points, a Gaussian smearing of 0.15 eV is extrapolated to none, and the smooth cutoff's middle is 450 eV in r²SCAN, 450 eV in PBEsol and 450 eV in RPBE. The search for lower electronic states was on for these energies.", "search": "Potentials only proposed the structures. 1,257 trials, many with annealing, varied the grains' slide and the boundary's number of atoms, in repeats of up to 2 coincidence cells. Most ran on the learned potential NEP89, and the learned potential PET-MAD ranked the best. The first two searches, which were independent, ended on the same energy. r²SCAN relaxed 5 candidates, and this is the lowest that ended soundly, or the simplest within 0.003 J/m² plus 0.7% of it. The cut is the weakest that the potential found among 49 flat and wavy ones, with the two weakest compared in r²SCAN.", "lab_check": "This sort missed its lab check, of clean boundaries in metals. The median of three of our higher-energy boundaries stood for a polycrystal. The energies were measured hot, and ours are at 0 K. Works of separation are unchecked.", "our_tests": "These are of samples from all our crystals. Of 62 boundaries searched again, about three times as long and from other seeds, 4 fell by 3 to 5% in energy and no other by over 1%. In 30, grains 1.7 times as thick changed the energy by 1.3% on average (at most 6.5%), and the excess volume by 0.03 Å (10% of its mean). Relaxing 13 again, with no symmetry and the program's own tolerances and test for saddles, left 12 within 0.5%, while one grain of the other transformed. On six, VASP's r²SCAN was within 3% of our DFT code's in the work of separation, and in the energy within 4%, or 0.003 J/m² for a twin of 0.02.", "geometry": {"relation": "The upper grain is the lower one turned by 180° about the boundary's normal.", "disorientation_deg": 48.2, "lower_grain's_directions": {"x": "[11-2]", "y": "[021]"}, "r²SCAN_lattice_constants_A": [4.124, 4.124, 4.124], "in_series": ["symmetric tilt about [11-2], at 78.5° (the tilt angle, which is 0° on (1-10))"]}, "boundary_energy_J_m2": {"r²SCAN": 0.418, "PBEsol": 0.558, "RPBE": 0.336}, "work_of_separation_J_m2": {"r²SCAN": 1.74, "PBEsol": 1.93, "RPBE": 1.01}, "agreement": "The methods agree on the sign of the boundary's energy, and span 53% of r²SCAN's value. The methods agree on the sign of the work of separation, and span 53% of r²SCAN's value.", "r²SCAN_plain_faces": {"about": "r²SCAN relaxed the perfect crystal's slab, 14 Å thick or more and in its smallest repeat, at the flat cut on this plane that the potential found weakest. Where the grains' planes differ, it's the mean of their two slabs. The work to those faces is the work of that cleaving less the boundary's energy.", "work_of_cleaving_the_perfect_crystal_J_m2": 2.18, "work_of_separation_to_those_faces_J_m2": 1.77}, "r²SCAN_form": {"about": "A bond joins atoms within 3.52 Å. An atom is disturbed if its nearest shells, of twelve or more atoms, lie, as a root mean square, over a tenth of the shortest bond from their places in either grain. A hole's radius is the distance from its middle to the nearest nucleus. Counts are for one boundary.", "excess_volume_A3_per_A2": 0.31, "repeat_in_coincidence_cells": 1, "repeat's_area_A2": 46.6, "the_boundary's_plane_is": "a glide plane", "disturbed_atoms_per_nm2": 30.1, "net_bonds_missing_per_nm2": 12.9, "bonds_cut_in_separation_per_nm2": 38.6, "shortest_distances_A": {"bicrystal": {"Au–Au": 2.7}, "bulk": {"Au–Au": 2.92}}, "roomiest_hole's_radius_A": {"bicrystal": 2.36, "bulk": 2.06}}, "r²SCAN_sites": {"about": "The 10 most disturbed of the boundary's unlike sites, and then the bulk's.", "columns": ["element", "height_over_the_boundary_A", "in_each_repeat", "bonds", "shortest_bond_A", "mean_bond_A", "voronoi_volume_A3", "bader_charge_e"], "rows": [["Au", 0.82, 2, 11, 2.72, 2.91, 18.0, -0.02], ["Au", 0.9, 2, 12, 2.78, 3.0, 19.3, 0.01], ["Au", 0.46, 2, 10, 2.7, 2.86, 18.1, -0.03], ["Au", 2.28, 2, 11, 2.78, 2.9, 17.7, -0.02], ["Au", 1.41, 2, 11, 2.75, 2.92, 18.7, 0.0], ["Au", 2.45, 2, 12, 2.81, 2.99, 19.1, 0.02], ["Au", 1.94, 2, 11, 2.7, 2.92, 18.7, 0.0], ["Au", 3.63, 2, 12, 2.86, 2.93, 17.7, 0.01], ["Au", 3.4, 2, 12, 2.81, 2.92, 17.5, 0.0], ["Au", 3.03, 2, 12, 2.85, 2.92, 17.5, 0.01], ["Au", "bulk", null, 12, 2.92, 2.92, 17.5, 0.0]]}, "r²SCAN_other_forms": [{"repeat_in_coincidence_cells": 1, "boundary_energy_J_m2": 0.417, "excess_volume_A3_per_A2": 0.29}, {"repeat_in_coincidence_cells": 2, "boundary_energy_J_m2": 0.436, "excess_volume_A3_per_A2": 0.37}], "r²SCAN_structure": {"about": "The relaxed bicrystal, in Cartesian Å. One boundary lies at z = 13.11, and the other at about 0.", "cell": [[5.051, 0.0, 0.0], [0.0, 9.223, 0.0], [0.0, 0.0, 26.228]], "atoms": ["Au 1.62 7.53 0.46", "Au 0.41 0.85 0.82", "Au 4.28 3.59 0.90", "Au 3.95 6.41 1.41", "Au 3.03 0.07 1.94", "Au 2.03 2.73 2.28", "Au 1.34 5.45 2.45", "Au 0.48 8.26 3.03", "Au 4.62 1.87 3.40", "Au 3.83 4.61 3.63", "Au 2.97 7.32 4.08", "Au 2.10 0.91 4.55", "Au 1.28 3.72 4.87", "Au 0.44 6.43 5.21", "Au 4.61 9.19 5.63", "Au 3.80 2.79 5.98", "Au 2.97 5.55 6.35", "Au 2.08 8.28 6.76", "Au 1.25 1.82 7.13", "Au 0.44 4.64 7.49", "Au 4.62 7.40 7.90", "Au 3.77 0.89 8.25", "Au 2.95 3.70 8.56", "Au 2.08 6.51 9.03", "Au 1.22 0.00 9.48", "Au 0.43 2.74 9.71", "Au 4.57 5.57 10.09", "Au 3.71 8.38 10.67", "Au 3.02 1.88 10.83", "Au 2.02 4.54 11.17", "Au 1.10 7.42 11.71", "Au 0.77 1.02 12.21", "Au 4.64 3.76 12.29", "Au 3.43 6.31 12.65", "Au 3.43 1.70 13.58", "Au 4.64 8.37 13.93", "Au 0.77 5.64 14.01", "Au 1.10 2.81 14.52", "Au 2.02 9.15 15.06", "Au 3.02 6.49 15.40", "Au 3.71 3.77 15.56", "Au 4.57 0.96 16.14", "Au 0.43 7.35 16.52", "Au 1.22 4.61 16.75", "Au 2.08 1.90 17.19", "Au 2.95 8.31 17.67", "Au 3.77 5.50 17.98", "Au 4.62 2.79 18.32", "Au 0.44 0.03 18.74", "Au 1.25 6.44 19.10", "Au 2.08 3.67 19.47", "Au 2.97 0.94 19.88", "Au 3.80 7.40 20.25", "Au 4.61 4.58 20.60", "Au 0.44 1.82 21.02", "Au 1.28 8.33 21.36", "Au 2.10 5.52 21.68", "Au 2.97 2.71 22.15", "Au 3.83 9.22 22.60", "Au 4.62 6.48 22.83", "Au 0.48 3.65 23.20", "Au 1.34 0.84 23.78", "Au 2.03 7.34 23.94", "Au 3.03 4.68 24.28", "Au 3.95 1.80 24.82", "Au 4.28 8.20 25.33", "Au 0.41 5.47 25.41", "Au 1.62 2.92 25.76"]}, "run_times": ["search for the boundary's low forms, on the learned potential NEP89 (in LAMMPS) and the learned potential PET-MAD, 2 runs: 325 to 326 s each on 16 vCPUs (AMD EPYC).", "r²SCAN relaxation of the bulk, in our DFT code (1 atoms): 11 s on 16 vCPUs (AMD EPYC).", "r²SCAN relaxation of one form of the boundary, with single points of it and of the perfect crystal, in our DFT code, 3 runs (66 to 68 atoms): 305 to 741 s each on 16 vCPUs (AMD EPYC, Intel Xeon).", "r²SCAN relaxation of one form of the boundary, with single points of it and of the perfect crystal, in our DFT code (136 atoms): 199 s on 32 vCPUs (AMD EPYC).", "r²SCAN relaxation of one form of the boundary, with single points of it and of the perfect crystal, in our DFT code (134 atoms): 34 s on one H100.", "r²SCAN single points of the bicrystal and the perfect crystal, in our DFT code, 3 runs (66 to 136 atoms): 36 to 82 s each on one H100.", "search for the weakest cut, on the learned potential PET-MAD (68 atoms): 60 s on 16 vCPUs (Intel Xeon).", "r²SCAN relaxation and single point of the cleaved cell, in our DFT code, 3 runs (38 to 68 atoms): 22 to 51 s each on one H100.", "PBEsol relaxation of the bulk, in our DFT code (1 atoms): 11 s on 16 vCPUs (AMD EPYC).", "PBEsol single points of the bicrystal and the perfect crystal, in our DFT code (68 atoms): 45 s on one H100.", "PBEsol single point of the cleaved cell, in our DFT code (68 atoms): 41 s on one H100.", "RPBE relaxation of the bulk, in our DFT code (1 atoms): 11 s on 16 vCPUs (AMD EPYC).", "RPBE single points of the bicrystal and the perfect crystal, in our DFT code (68 atoms): 28 s on one H100.", "RPBE single point of the cleaved cell, in our DFT code (68 atoms): 33 s on one H100.", "search for the perfect crystal's weakest flat cut, on the learned potential PET-MAD (38 atoms): 28 s on 8 vCPUs (Intel Xeon)."]}